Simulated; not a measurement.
{"formula": "CsMgMoF6", "space_group": "Imma", "property": "refractive index and optical absorption", "method": {"name": "r²SCAN+U by independent particles, moved to HSE06's gap, without excitons, local fields, phonons or spin–orbit coupling", "program": "dft", "known_error": "We have no test on magnets, and in our tests on 54 other crystals with direct gaps over 1.2 eV, it missed the refractive index measured below the gap by 3% on average."}, "notes": ["In a magnet one shift for all transitions is crude, and those within an ion's own shell, which colour many such crystals, are missing.", "The onsets share the error of HSE06's gap. In our one test on a magnet of a 4d or 5d metal HSE06's gap was about 2 eV wider than the measured one, and in 44 magnetic insulators of 3d metals it missed by 0.7 eV on average.", "The remaining notes are on the crystal's structure and ground state.", "The gap in r²SCAN+U may be too narrow, but a U on Mo or W can also open a gap in a crystal that is really a metal.", "r²SCAN+U can choose the wrong magnetic order, or give one to a crystal that really has none."], "caution": "The crystal's structure or ground state is in some doubt; see the notes after the results.", "values": {"refractive_index_at_long_wavelengths": 1.52, "electronic_permittivity": 2.31, "refractive_index_at_589_nm": 1.53, "refractive_index_at_589_nm_by_polarisation": {"along a": 1.54, "along b": 1.53, "along c": 1.53}, "birefringence_at_long_wavelengths": 0.012, "birefringence_at_589_nm": 0.012, "abbe_number": 63, "onset_of_direct_absorption_at_1_per_μm_eV": 4.88, "onset_above_band_gap_eV": 0.95, "onset_of_direct_absorption_at_10_per_μm_eV": 7.92, "direct_absorption_at_589_nm_per_μm": 0, "efficiency_of_an_ideal_solar_cell_0.5_μm_thick_by_direct_absorption_percent": 0.0}, "structure": {"cell": {"a": 7.422, "b": 7.563, "c": 10.579}, "sites": [["Cs", "4e", 0, 0.25, 0.5944], ["Mg", "4c", 0.25, 0.25, 0.25], ["Mo", "4a", 0, 0, 0], ["F", "4e", 0, 0.25, 0.2996], ["F", "4e", 0, 0.25, 0.9159], ["F", "16j", 0.2069, 0.0628, 0.1202]], "relaxed_in": "r²SCAN+U (U = 2.7 eV on Mo)", "starting_structure": "a calculated one from the Alexandria database"}, "ground_state": {"method": "r²SCAN+U", "program": "dft", "energy_above_hull_meV_per_atom": 0, "magnetic_order": "ferromagnetic", "kind_of_order_is_decided_in_this_method": false}, "notes_on_the_results": {"notes": ["Every transition is moved up by 0.01 eV, which makes the least direct gap 4.16 eV, as in HSE06. The band gap in HSE06 is 3.93 eV, and without a phonon or the flip of a spin nothing is absorbed between the two.", "The transition across r²SCAN+U's least direct gap, at Γ, is forbidden or nearly so: its Kane energy 2|p|²/m is under 0.01 eV. No transition at that point up to 3.0 eV higher has a mean Kane energy of 1 eV.", "Direct absorption that is under 1 per μm, but can still matter in a thick piece, begins at the least direct gap of 4.16 eV.", "Some polarisation reaches 1 per μm at 4.81 eV, and each has done so by 6.90 eV. But they don't all reach it at once until 7.07 eV. By axis, it is first reached at 6.89 eV along a, 4.81 eV along b and 6.90 eV along c.", "Up to 11 eV, the mean ε₂, smoothed by 0.1 eV, has peaks of 2.1 at 9.0 eV and 2.5 at 9.8 eV.", "The remaining notes are on the crystal's structure and ground state.", "The magnetic order is undecided, since the lowest states are too close to rank with confidence.", "The gap depends on the order: in r²SCAN+U and on the same k-points, another state, with opposed spins and no net moment, has a gap that is 0.07 eV wider."]}, "run_times": {"this_property": ["HSE06 single point with band energies (18 atoms, 16 k-points, bands at 3 k-points, spin-polarised): 26 s on 16 vCPUs (Intel Xeon).", "PBEsol+U single point (18 atoms, 2×2×2 k-mesh, spin-polarised): 9 s on 4 vCPUs (Intel Xeon).", "HSE06 single point (18 atoms, 16 k-points, spin-polarised): 24 s on 16 vCPUs (Intel Xeon).", "r²SCAN+U single point with independent-particle optics (18 atoms, 128 k-points, 149 bands, k·p interpolation between the k-points, spin-polarised): 74 s on 16 vCPUs (Intel Xeon).", "r²SCAN+U single point with independent-particle optics (18 atoms, 128 k-points, 1 k-point for the optics, 44 empty bands, spin-polarised): 34 s on 16 vCPUs (Intel Xeon).", "Together these used 43 vCPU-minutes."]}}